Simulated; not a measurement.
{"formula": "Ba2LaTaO6", "space_group": "R-3", "property": "spin–orbit splittings at the band edges", "method": {"name": "r²SCAN with spin–orbit coupling", "program": "dft", "known_error": "In our tests on 11 semiconductors with no atom heavier than tellurium, r²SCAN's split-off energies were typically 5% under the measured ones (in Carrier and Wei, arXiv:cond-mat/0403409), while its gaps are usually too narrow, and its spin splittings have had only one test against measurement (Sakano et al., arXiv:1205.3005)."}, "notes": ["The bands, and so the gap, were made self-consistent with spin–orbit coupling, with no atom moved.", "The crystal has an inversion, which with time reversal keeps every level twofold, so no band's spins are split.", "Coordinates of k are in the reciprocal axes of the conventional cell.", "The remaining notes are on the crystal's structure and ground state.", "In a wide-gap oxide of Ti, V, Nb, Ta, Mo or W, the gap in r²SCAN is typically 0 to 15% below the measured edge of absorption, by our tests."], "caution": "Some of these results are doubtful; see the notes after them.", "values": {"r²SCAN_gap_without_the_coupling_eV": 4.21, "r²SCAN_gap_with_the_coupling_eV": 4.17, "valence_top_at": "near k = (0.17, 0.38, 1.1)", "conduction_bottom_at": "Γ", "valence_spin_splitting_meV": 0, "valence_spin_splitting_coefficient_α_eV_Å": 0, "conduction_spin_splitting_meV": 0, "conduction_spin_splitting_coefficient_α_eV_Å": 0}, "structure": {"cell": {"a": 6.156, "c": 14.806}, "sites": [["Ba", "6c", 0, 0, 0.2525], ["La", "3a", 0, 0, 0], ["Ta", "3b", 0, 0, 0.5], ["O", "18f", 0.034, 0.4571, 0.2444]], "relaxed_in": "r²SCAN", "starting_structure": "a calculated one from the Materials Project"}, "ground_state": {"method": "r²SCAN", "program": "dft", "energy_above_hull_meV_per_atom": 0, "magnetic_order": "none"}, "notes_on_the_results": {"notes": ["Without the coupling, the conduction edge at Γ has three levels within 138 meV. With it, the second pair of levels there lies 101 meV higher than the first, and the third 305 meV higher. The closest fit to one threefold level has a split-off energy of 233 meV, with the reverse of the coupling's sign in p orbitals. That doesn't count as a value, since they may be unrelated f levels of La.", "Without the coupling, the valence edge isn't a threefold level that lies clear of the other bands, so it gets no split-off energy."]}, "run_times": {"this_property": ["r²SCAN+SOC single point with band energies (10 atoms, 4×4×4 k-mesh, with a search for the band edges over many further k-points): 9 s on 16 vCPUs (AMD EPYC)."]}}